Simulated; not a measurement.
{"formula": "K3IO5", "space_group": "P4/nmm", "property": "spin–orbit splittings at the band edges", "method": {"name": "r²SCAN with spin–orbit coupling", "program": "dft", "known_error": "In our tests on 11 semiconductors with no atom heavier than tellurium, r²SCAN's split-off energies were typically 5% under the measured ones (in Carrier and Wei, arXiv:cond-mat/0403409), while its gaps are usually too narrow, and its spin splittings have had only one test against measurement (Sakano et al., arXiv:1205.3005)."}, "notes": ["The bands, and so the gap, were made self-consistent with spin–orbit coupling, with no atom moved.", "The crystal has an inversion, which with time reversal keeps every level twofold, so no band's spins are split.", "The remaining notes are on the crystal's structure and ground state.", "The gap in r²SCAN is typically 20 to 30% too narrow, by our tests."], "values": {"r²SCAN_gap_without_the_coupling_eV": 2.03, "r²SCAN_gap_with_the_coupling_eV": 2.04, "valence_top_at": "Γ", "conduction_bottom_at": "Γ", "valence_spin_splitting_meV": 0, "valence_spin_splitting_coefficient_α_eV_Å": 0, "conduction_spin_splitting_meV": 0, "conduction_spin_splitting_coefficient_α_eV_Å": 0}, "structure": {"origin_choice": 2, "cell": {"a": 6.233, "c": 8.121}, "sites": [["K", "2a", 0.75, 0.25, 0], ["K", "2b", 0.75, 0.25, 0.5], ["K", "2c", 0.25, 0.25, 0.2101], ["I", "2c", 0.25, 0.25, 0.7413], ["O", "2c", 0.25, 0.25, 0.5196], ["O", "8j", 0.0444, 0.0444, 0.7874]], "relaxed_in": "r²SCAN", "starting_structure": "a calculated one from the Materials Project"}, "ground_state": {"method": "r²SCAN", "program": "dft", "energy_above_hull_meV_per_atom": 18, "magnetic_order": "none"}, "notes_on_the_results": {"notes": ["Without the coupling, neither edge is a threefold level that lies clear of the other bands, so no split-off energy is given.", "The remaining notes are on the crystal's structure and ground state.", "The crystal's relaxation began in space group P4/ncc with 36 atoms in the primitive cell, and ended within 0.03 Å of the higher symmetry of space group P4/nmm.", "The crystal lies 18 meV per atom above another structure of this formula, one built by analogy in space group P3_121."]}, "run_times": {"this_property": ["r²SCAN+SOC single point with band energies (18 atoms, 36 k-points, with a search for the band edges over many further k-points): 13 s on 16 vCPUs (AMD EPYC)."]}}